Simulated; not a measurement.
{"formula": "Cs3OCl", "space_group": "Pnma", "property": "Bader charges", "method": {"name": "r²SCAN+rVV10, with Bader's analysis of the density", "program": "our DFT code", "known_error": "In our tests on over 100 crystals, our DFT code's and VASP's mean charges of an element differed by 0.01 e in the median, and by about 0.3 e at most, in perchlorates, where our DFT code's match a calculation with all the electrons."}, "notes": ["A Bader charge is not an oxidation state: in a salt it's usually smaller, and in an alloy it also counts how the atoms share the space.", "Our own script averages the atoms' charges, and gives any maximum of the density on a bond between two like atoms of a non-metal or metalloid to those atoms.", "The remaining notes are on the crystal's structure and ground state.", "The gap in r²SCAN+rVV10 is typically 20 to 30% too narrow, by our tests."], "caution": "The crystal's structure or ground state is in some doubt; see the notes after the results.", "structure": {"cell": {"a": 9.389, "b": 4.379, "c": 16.178}, "sites": [["Cs", "4c", 0.0301, 0.25, 0.1006], ["Cs", "4c", 0.1714, 0.25, 0.5007], ["Cs", "4c", 0.2875, 0.25, 0.7894], ["O", "4c", 0.1639, 0.25, 0.9377], ["Cl", "4c", 0.4237, 0.25, 0.1708]], "relaxed_in": "r²SCAN+rVV10", "starting_structure": "a measured one from the Crystallography Open Database"}, "values": {"mean_charges_e": {"Cs": 0.77, "O": -1.44, "Cl": -0.86}, "mean_basin_volumes_Å3": {"Cs": 37.0, "O": 19.1, "Cl": 36.1}}, "ground_state": {"method": "r²SCAN+rVV10", "program": "our DFT code", "energy_above_hull_meV_per_atom": 0, "magnetic_order": "none"}, "notes_on_the_results": {"notes": ["The remaining notes are on the crystal's structure and ground state.", "Learned potentials relaxed some other structures of this formula and put them higher, and DFT didn't calculate them, so one may still be lower."]}, "run_times": {"this_property": ["Our DFT code, r²SCAN+rVV10 single point with Bader charges (20 atoms, 72 k-points): 18 s on 16 vCPUs (AMD EPYC)."]}}